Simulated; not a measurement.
{"formula": "Am4OBr6", "space_group": "P6_3mc", "property": "phonon spectrum", "method": {"name": "harmonic phonons by finite displacements in r²SCAN+rVV10", "program": "The DFT code for the forces and phonopy 4.13 for the interpolation, with our own scripts for the force constants and sums", "known_error": "In our tests of r²SCAN on magnetic insulators, mostly with a U, the highest optical frequency at Γ, without any longitudinal shift, was typically 1% from the measured one and at worst 35% (17 crystals), and the entropy, which lacks the spins' part, up to 22% too low (4)."}, "notes": ["The force constants are from frozen waves at 4 distinct wavevectors, on a superlattice that is at least 14 Å across.", "The LO–TO splitting is from Born charges and ε∞ found by perturbation theory with PBEsol+U, on the crystal as relaxed in PBEsol+U, with a U of 4 eV on Am, so the longitudinal modes and the highest frequency are less sure than the rest.", "The optical frequencies at Γ are without the shift of the longitudinal modes.", "The sums over the modes are given whether or not the crystal survives to each temperature, and leave out anharmonicity, thermal expansion and the spins' part.", "An instability between the calculated wavevectors could be missed, as could a weak one to a uniform strain.", "The Debye temperature is that of a Debye spectrum with the same mean frequency, and can lie far from the usual one, which rests on the sound waves.", "The dispersion's lines are in the reciprocal axes of the conventional cell, and run from Γ up to the wave that doubles the primitive cell. A point with * is interpolated, which is least sure for the lowest branches, and can make a real mode imaginary. At ζ = 0 the longitudinal modes have their shift for that direction.", "The vibrations are calculated without spin–orbit coupling, which can shift them with such heavy atoms.", "We haven't tested the vibrations of any compound of Np, Pu, Am or Cm against measurement.", "The remaining notes are on the crystal's structure and ground state.", "Nearly all the compounds of Am from which the hull is built are copies of like elements' compounds, so a missing competing phase is likelier than usual.", "A partly filled 5f shell has several states in r²SCAN, and a calculation can end in one that is up to 0.1 eV per atom above the lowest, with another gap and another ranking of the magnetic orders. In our tests against measurement, r²SCAN bound trivalent americium too weakly, by about 0.8 eV for each Am atom, and tetravalent by 0.4. So it can make americium divalent where it really isn't.", "The ground state's moments on americium are the spins alone, without the orbital moments that spin–orbit coupling brings. In trivalent americium, the usual kind, the orbital moment cancels the spin, so americium may really have no moment.", "r²SCAN puts the filled 5f levels of americium too high and the empty ones too low, so the real gap may be much wider than r²SCAN's, as it was by 1.5 to 2 eV in our tests of three dioxides.", "The ground state's two gaps alone don't show whether spin–orbit coupling has inverted the bands.", "With spin–orbit coupling a gap in r²SCAN+rVV10 is usually too narrow, unless the bands are inverted, so it needn't be nearer the real one than the gap without.", "r²SCAN+rVV10 can choose the wrong magnetic order, or give one to a crystal that really has none."], "caution": "The crystal's structure or ground state is in some doubt; see the notes after the results.", "values": {"has_imaginary_modes": false, "highest_frequency_cm-1": 366, "optical_frequencies_at_gamma_cm-1": [30, 30, 42, 42, 44, 44, 44, 48, 48, 48, 49, 55, 55, 64, 64, 66, 66, 70, 71, 71, 74, 74, 74, 76, 77, 78, 95, 95, 95, 95, 96, 100, 101, 101, 104, 104, 104, 105, 106, 106, 112, 113, 113, 116, 121, 121, 123, 127, 127, 127, 136, 137, 137, 137, 145, 145, 145, 341, 343, 345, 345, 346, 346], "highest_longitudinal_frequency_at_gamma_cm-1": 366, "frequencies_at_zone_boundary_cm-1": {"M": [19, 23, 24, 29, 37, 38, 38, 41, 44, 47, 47, 48, 54, 55, 56, 62, 62, 62, 64, 66, 66, 67, 68, 70, 73, 74, 78, 78, 89, 91, 93, 95, 98, 99, 100, 100, 101, 102, 104, 104, 104, 105, 109, 112, 114, 117, 118, 118, 119, 122, 124, 126, 129, 133, 137, 142, 142, 145, 145, 148, 341, 341, 342, 346, 349, 360], "A": [24, 24, 24, 24, 37, 37, 37, 37, 45, 45, 48, 48, 48, 48, 49, 49, 63, 63, 64, 64, 64, 64, 76, 76, 76, 76, 78, 78, 86, 86, 97, 97, 97, 97, 101, 101, 102, 102, 102, 102, 110, 110, 110, 110, 113, 113, 124, 124, 124, 124, 126, 126, 134, 134, 141, 141, 141, 141, 142, 142, 345, 345, 345, 345, 352, 352], "L": [28, 28, 29, 29, 34, 34, 34, 34, 45, 45, 46, 46, 56, 56, 59, 59, 64, 64, 64, 64, 67, 67, 68, 68, 73, 73, 76, 76, 91, 91, 92, 92, 96, 96, 101, 101, 104, 104, 107, 107, 109, 109, 112, 112, 114, 114, 118, 118, 120, 120, 124, 124, 127, 127, 141, 141, 143, 143, 148, 148, 343, 343, 345, 345, 355, 355]}, "dispersion_cm-1": {"(ζ, 0, 0)": {"ζ = 0": [0, 0, 0, 30, 30, 42, 42, 44, 44, 44, 48, 48, 48, 49, 55, 55, 64, 66, 66, 66, 70, 71, 71, 74, 74, 74, 76, 77, 78, 95, 95, 95, 96, 100, 101, 101, 103, 104, 104, 104, 105, 106, 111, 112, 113, 116, 120, 121, 123, 124, 127, 127, 127, 136, 137, 137, 137, 145, 145, 150, 341, 343, 345, 345, 346, 366], "ζ = 1/4*": [12, 13, 26, 29, 31, 38, 39, 41, 43, 47, 47, 48, 52, 52, 55, 58, 64, 64, 65, 67, 68, 68, 71, 71, 72, 75, 77, 78, 84, 92, 94, 95, 99, 99, 100, 100, 101, 102, 104, 104, 106, 107, 109, 113, 114, 116, 119, 119, 121, 125, 125, 126, 127, 135, 137, 139, 141, 145, 145, 149, 341, 342, 343, 345, 348, 363], "ζ = 1/2": [19, 23, 24, 29, 37, 38, 38, 41, 44, 47, 47, 48, 54, 55, 56, 62, 62, 62, 64, 66, 66, 67, 68, 70, 73, 74, 78, 78, 89, 91, 93, 95, 98, 99, 100, 100, 101, 102, 104, 104, 104, 105, 109, 112, 114, 117, 118, 118, 119, 122, 124, 126, 129, 133, 137, 142, 142, 145, 145, 148, 341, 341, 342, 346, 349, 360]}, "(ζ, ζ, 0)": {"ζ = 0": [0, 0, 0, 30, 30, 42, 42, 44, 44, 44, 48, 48, 48, 49, 55, 55, 64, 66, 66, 66, 70, 71, 71, 74, 74, 74, 76, 77, 78, 95, 95, 95, 96, 100, 101, 101, 103, 104, 104, 104, 105, 106, 111, 112, 113, 116, 120, 121, 123, 124, 127, 127, 127, 136, 137, 137, 137, 145, 145, 150, 341, 343, 345, 345, 346, 366], "ζ = 1/3*": [23, 23, 29, 32, 32, 32, 40, 40, 41, 47, 50, 54, 54, 55, 57, 57, 62, 62, 66, 66, 66, 66, 68, 72, 73, 74, 74, 79, 91, 93, 93, 96, 96, 98, 98, 101, 101, 101, 104, 104, 104, 104, 111, 112, 116, 116, 117, 119, 119, 120, 120, 127, 130, 130, 140, 142, 142, 144, 147, 147, 340, 341, 341, 348, 348, 358], "ζ = 1/2": [19, 23, 24, 29, 37, 38, 38, 41, 44, 47, 47, 48, 54, 55, 56, 62, 62, 62, 64, 66, 66, 67, 68, 70, 73, 74, 78, 78, 89, 91, 93, 95, 98, 99, 100, 100, 101, 102, 104, 104, 104, 105, 109, 112, 114, 117, 118, 118, 119, 122, 124, 126, 129, 133, 137, 142, 142, 145, 145, 148, 341, 341, 342, 346, 349, 360]}, "(0, 0, ζ)": {"ζ = 0": [0, 0, 0, 30, 30, 42, 42, 44, 44, 44, 48, 48, 48, 49, 55, 55, 64, 64, 66, 66, 70, 71, 71, 74, 74, 74, 76, 78, 83, 95, 95, 95, 95, 96, 101, 101, 103, 104, 104, 105, 106, 106, 112, 112, 113, 113, 121, 121, 122, 127, 127, 127, 135, 136, 137, 137, 137, 145, 145, 145, 341, 345, 345, 346, 346, 365], "ζ = 1/4*": [14, 14, 28, 31, 31, 38, 38, 39, 39, 43, 48, 48, 48, 49, 52, 52, 64, 64, 66, 66, 69, 69, 73, 73, 75, 75, 76, 80, 81, 92, 96, 96, 96, 96, 101, 101, 102, 103, 105, 105, 106, 106, 111, 112, 112, 113, 122, 122, 124, 126, 126, 126, 134, 136, 138, 138, 138, 144, 144, 144, 344, 345, 345, 346, 346, 361], "ζ = 1/2": [24, 24, 24, 24, 37, 37, 37, 37, 45, 45, 48, 48, 48, 48, 49, 49, 63, 63, 64, 64, 64, 64, 76, 76, 76, 76, 78, 78, 86, 86, 97, 97, 97, 97, 101, 101, 102, 102, 102, 102, 110, 110, 110, 110, 113, 113, 124, 124, 124, 124, 126, 126, 134, 134, 141, 141, 141, 141, 142, 142, 345, 345, 345, 345, 352, 352]}}, "density_of_states": {"bin_width_cm-1": 20, "percent_of_modes": [1, 11, 12, 18, 10, 20, 11, 7, 0, 0, 0, 0, 0, 0, 0, 0, 0, 9, 0]}, "mean_frequency_cm-1": 110, "mean_frequency_by_element_cm-1": {"Am": 66, "O": 339, "Br": 101}, "debye_temperature_of_the_mean_frequency_K": 211, "widest_gap_cm-1": 190, "branch_groups": [{"branches": 60, "range_cm-1": [0, 150], "kinetic_energy_percent": {"Br": 60, "Am": 40}}, {"branches": 6, "range_cm-1": [340, 366], "kinetic_energy_percent": {"O": 97}}], "zero_point_energy_meV_per_atom": 20.4, "vibrational_free_energy_meV_per_atom": {"50 K": 19, "100 K": 10, "200 K": -21, "298 K": -64, "600 K": -240, "1000 K": -532}, "vibrational_entropy_J_per_K_mol_atoms": {"50 K": 10.0, "100 K": 22.0, "200 K": 37.1, "298 K": 46.6, "600 K": 63.7, "1000 K": 76.4}, "isochoric_heat_capacity_J_per_K_mol_atoms": {"50 K": 13.9, "100 K": 20.1, "200 K": 23.2, "298 K": 24.1, "600 K": 24.7, "1000 K": 24.9}, "isochoric_specific_heat_at_298_K_J_per_g_K": 0.181, "mean_on_site_force_constant_N_per_m": {"Am": 81, "O": 110, "Br": 53}, "rms_displacement_along_one_axis_at_298_K_Å": {"Am": 0.125, "O": 0.112, "Br": 0.133}, "rms_displacement_along_one_axis_at_0_K_Å": {"Am": 0.037, "O": 0.06, "Br": 0.05}, "rms_displacement_by_axis_at_298_K_Å": {"Am": {"c": 0.128, "perpendicular to c": 0.124}, "O": {"c": 0.118, "perpendicular to c": 0.109}, "Br": {"c": 0.137, "perpendicular to c": 0.13}}}, "structure": {"cell": {"a": 9.743, "c": 7.381}, "sites": [["Am", "2b", "1/3", "2/3", 0], ["Am", "6c", 0.2001, 0.7999, 0.4177], ["O", "2b", "1/3", "2/3", 0.3169], ["Br", "6c", 0.1387, 0.8613, 0.028], ["Br", "6c", 0.4676, 0.5324, 0.7114]], "relaxed_in": "r²SCAN+rVV10", "starting_structure": "a guess, made by putting other elements into another crystal's structure, with its cell estimated from like compounds, by learned potentials and a fit to DFT's volumes"}, "ground_state": {"method": "r²SCAN+rVV10", "program": "dft", "energy_above_hull_meV_per_atom": 0, "magnetic_order": "ferromagnetic"}, "notes_on_the_results": {"notes": ["The zone's boundary is listed only where a wave doubles the cell. The softest mode there has 69% of its kinetic energy on Am and 30% on Br, and moves the atoms mostly along c.", "The forces are those of its calculated ferromagnetic order at 0 K.", "The remaining notes are on the crystal's structure and ground state.", "The gap depends on the magnetic order: on the k-points of the final runs in r²SCAN+rVV10, an order with opposed spins at +5.4 meV per Am has a gap about 0.3 eV wider than the given order's."]}, "run_times": {"this_property": ["r²SCAN+rVV10 single point, 17 runs (22 atoms, 6×6×6 k-mesh, spin-polarised): 9.2 to 39 min each on 16 vCPUs, summing to 7.1 h.", "r²SCAN+rVV10 single point, 46 runs (44 atoms, 108 k-points, spin-polarised): 30 to 70 min each on 32 vCPUs (Intel Xeon), summing to 32 h.", "PBEsol+U single point, 2 runs (22 atoms, spin-polarised): 1.9 min (3×3×3 k-mesh) and 4.7 min (80 k-points) on 4 vCPUs (Intel Xeon).", "PBEsol+U relaxation (22 atoms, 3×3×3 k-mesh, spin-polarised, 7 steps): 68 s on 16 vCPUs (AMD EPYC).", "PBEsol+U single point with band energies, 3 runs (22 atoms, 80 k-points, spin-polarised): from 1.8 min (bands at 14 k-points) to 2.7 min (bands at 41 k-points) on 16 vCPUs (Intel Xeon), summing to 6.5 min.", "PBEsol+U DFPT permittivity and Born charges with their ground state (22 atoms, 80 k-points, 96-point k-mesh for the field's response in a reduced basis, spin-polarised): 9.8 min on 32 vCPUs (Intel Xeon).", "phonopy, phonon spectrum and thermal properties from given force constants (22 atoms): 6 s on 4 vCPUs (Intel Xeon).", "phonopy, phonon density of states from given force constants (22 atoms): 2 s on 4 vCPUs (Intel Xeon).", "phonopy, phonon dispersion from given force constants (22 atoms): 2 s on 4 vCPUs (Intel Xeon).", "Together these used 1152 vCPU-hours."]}}